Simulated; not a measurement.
{"material": "amorphous Ge₂₆S₆₄Se₁₀", "family": "selector and phase-change alloys", "design": {"base": "S", "second": "Se", "second_percent": 10, "third": "Ge", "third_percent": 26, "fourth": null, "fourth_percent": 0}, "nominal_atomic_percent": {"Ge": 26.0, "S": 64.0, "Se": 10.0}, "method": "One cell of this glass, which learned potentials quenched from the melt and DFT then relaxed. One cell's values scatter about the glass's. The melts were cooled under a load, which was chosen to bring six trial glasses near their measured densities. So fast a quench leaves more disorder than a real glass has, and the composition may really crystallise or unmix. VASP then calculated the cells in r²SCAN+rVV10 at one k-point, without spin. A cell counts as relaxed if no force is over 0.15 eV/Å. A learned potential proposes how the ions follow a strain or a field, and directions in which it slides are pinned. That can leave one cell's modulus a fifth too high. The moduli are Voigt's averages, an upper bound. Neighbours are counted within 0.4 Å of the sum of their covalent radii but not across four-membered rings, and their means are over the atoms. The mean bond length averages each kind of bond's median. The formation energy is from the elements' crystals and molecules, whose runs had their own cutoff and k-meshes, with no correction. The electrons' responses are plain r²SCAN's. The spectrum is of independent electrons on a finer mesh, with the empty bands raised by HSE06's shift. Tauc's line is fitted where α is 100,000 to 400,000 per cm. The index is at 1550 nm, from that spectrum alone. The index leaves out the defects' absorption, below the Tauc gap or under 0.25 eV in r²SCAN. A nearly gapless cell's index can be a fifth from the others'.", "check_against_measurements": {"summary": "Against measurements on chalcogenide films and glasses, this method's mean error, and its root-mean-square error in a change, were: density 3% low and 4% (32 cases, and 1 with no value); Young's modulus 14% low and 20% (32 cases); index 7% high and 11% (18 cases); dielectric constant κ 4% high and 24% (8 cases, and 2 with no value); Tauc gap 22% low and 29% (27 cases). Over amorphous materials of all sorts, they were 1% high and 2% for 50 bond lengths, and 1% high and 13% for 53 coordination numbers. Between like materials the Tauc gap did no better than predicting no change. There were too few cases to judge dielectric constant κ. No formation energy or thermal conductivity was compared.", "properties": {"density": {"bar": "met", "least_change_taken_as_resolved": "10%"}, "Young's modulus": {"bar": "missed, with an error in a change of 20%, against a bar of 13% and 44% for predicting no change", "least_change_taken_as_resolved": "22%"}, "refractive index": {"bar": "missed, with an error in a change of 11%, against a bar of 3.5% and 22% for predicting no change", "least_change_taken_as_resolved": "13%"}, "mean bond length": {"bar": "missed, with an error in a change of 2.7% among films, against a bar of 2% and 22% for predicting no change", "least_change_taken_as_resolved": "4%"}, "mean coordination number": {"bar": "missed, with an error in a change of 13% (15% among films), against a bar of 10% and 69% for predicting no change", "least_change_taken_as_resolved": "17%"}}, "failed": {"Tauc gap, between like materials": "an error in a change of 29%, against a bar of 9% and 24% for predicting no change"}}, "atoms_in_the_cell": {"Ge": 26, "S": 64, "Se": 10}, "density_g_per_cm3": 2.706, "youngs_modulus_gpa": 9.829, "mean_coordination": 2.52, "mean_bond_length_angstrom": 2.228, "formation_energy_ev_per_atom": -0.208, "bulk_modulus_gpa": 6.571, "shear_modulus_gpa": 3.929, "failures": [], "structure_from_the_learned_potential": {"cubic_cell_side_angstrom": 13.922, "positions_angstrom": {"Ge": [[9.962, 11.655, 0.564], [8.48, 2.442, 13.031], [6.058, 0.489, 11.249], [13.166, 10.043, 12.495], [6.009, 3.408, 3.812], [11.642, 6.261, 6.541], [5.892, 0.373, 5.27], [5.944, 11.149, 10.52], [10.817, 2.622, 11.319], [10.856, 12.211, 6.345], [0.563, 2.633, 2.27], [8.134, 4.826, 1.531], [9.999, 3.853, 7.994], [6.034, 13.339, 8.029], [2.473, 10.246, 5.845], [7.711, 9.967, 2.287], [12.371, 0.561, 4.263], [7.926, 7.317, 13.854], [2.134, 10.001, 11.313], [4.465, 5.9, 5.842], [4.982, 8.855, 4.201], [3.543, 1.348, 2.749], [0.988, 7.071, 6.763], [9.992, 9.244, 11.789], [9.581, 10.853, 8.693], [0.219, 12.738, 5.638]], "S": [[11.316, 2.468, 9.171], [7.669, 10.108, 9.542], [1.196, 4.809, 1.878], [2.384, 9.224, 13.395], [6.313, 2.121, 12.742], [7.496, 0.105, 9.586], [9.895, 5.839, 9.054], [1.146, 9.228, 7.301], [7.026, 12.112, 2.269], [12.741, 2.747, 12.474], [10.336, 13.605, 4.664], [12.408, 12.116, 12.138], [2.305, 12.249, 11.481], [13.783, 12.963, 3.435], [6.651, 9.034, 0.559], [3.55, 8.905, 10.003], [1.782, 4.93, 13.881], [4.626, 11.852, 8.881], [12.215, 7.402, 4.731], [8.552, 13.2, 1.348], [3.962, 10.179, 2.725], [9.738, 7.042, 7.39], [4.021, 6.852, 3.891], [12.539, 4.554, 13.464], [0.126, 5.744, 12.86], [6.667, 5.454, 13.886], [1.85, 2.092, 3.983], [12.786, 11.12, 6.292], [9.374, 4.186, 11.942], [9.573, 10.379, 6.497], [7.391, 5.109, 3.607], [2.028, 3.3, 10.842], [7.365, 1.715, 4.324], [4.858, 2.963, 1.95], [11.183, 4.116, 6.119], [4.436, 13.537, 3.779], [8.52, 7.568, 11.737], [7.036, 12.619, 6.163], [5.952, 12.458, 12.324], [4.183, 1.125, 10.232], [9.709, 0.827, 12.131], [4.564, 9.651, 6.229], [13.243, 6.433, 8.097], [9.055, 11.119, 12.521], [10.943, 9.435, 9.783], [0.157, 9.354, 10.615], [11.635, 8.577, 13.131], [5.488, 4.802, 9.179], [2.274, 12.41, 6.361], [4.56, 3.711, 5.459], [7.049, 3.52, 9.432], [7.203, 8.884, 4.158], [1.042, 1.332, 0.473], [2.662, 0.187, 1.059], [5.145, 9.174, 11.277], [4.887, 1.1, 7.136], [13.341, 0.8, 6.281], [0.742, 10.209, 0.257], [6.441, 6.637, 6.633], [1.322, 12.784, 9.711], [6.126, 6.693, 8.666], [2.966, 1.78, 11.784], [0.13, 0.467, 10.061], [8.844, 2.736, 1.296]], "Se": [[7.862, 3.027, 7.417], [0.337, 6.578, 4.531], [9.671, 6.604, 1.374], [10.048, 9.977, 2.226], [1.078, 2.243, 9.117], [10.446, 13.042, 8.542], [12.198, 2.49, 2.909], [1.93, 9.851, 3.544], [12.138, 12.601, 0.34], [2.794, 5.774, 7.525]]}}, "structure_relaxed_by_dft": {"cubic_cell_side_angstrom": 14.265, "positions_angstrom": {"Ge": [[9.937, 12.018, 0.58], [8.764, 2.526, 13.214], [6.3, 0.761, 11.311], [13.45, 10.741, 12.896], [6.084, 3.531, 3.765], [12.171, 6.378, 6.796], [6.182, 0.522, 5.351], [6.117, 11.661, 10.665], [11.048, 2.503, 11.344], [11.197, 12.457, 6.684], [0.696, 2.326, 2.519], [8.328, 4.857, 1.371], [10.285, 4.024, 8.11], [6.257, 13.895, 8.134], [2.486, 10.381, 6.062], [7.611, 10.093, 2.106], [12.76, 0.38, 4.546], [8.193, 7.411, 14.14], [2.148, 10.628, 11.633], [4.685, 6.174, 5.875], [5.028, 9.21, 4.314], [3.763, 1.151, 2.827], [1.188, 7.186, 6.943], [10.292, 9.649, 12.217], [9.813, 11.203, 9.055], [0.259, 12.893, 5.907]], "S": [[11.455, 2.412, 9.169], [7.881, 10.486, 9.917], [1.135, 4.522, 2.179], [2.31, 9.827, 13.721], [6.584, 2.342, 12.859], [7.731, 0.39, 9.636], [10.343, 5.943, 9.294], [1.158, 9.355, 7.518], [6.795, 12.048, 1.326], [13.112, 2.456, 12.2], [10.7, 13.825, 4.958], [12.542, 12.781, 12.709], [2.582, 12.831, 11.696], [14.12, 13.085, 3.698], [6.573, 8.716, 0.69], [3.547, 9.487, 10.304], [0.509, 4.952, 0.28], [4.892, 12.338, 8.95], [12.767, 7.517, 4.971], [8.362, 13.359, 1.499], [3.857, 10.571, 2.975], [10.334, 7.265, 7.717], [4.215, 7.146, 3.935], [12.585, 2.662, 14.162], [12.749, 4.695, 0.251], [7.074, 5.471, 13.888], [2.093, 1.815, 4.165], [13.126, 11.334, 6.665], [9.815, 4.185, 12.127], [9.834, 10.679, 6.866], [7.385, 5.269, 3.349], [1.988, 3.231, 11.239], [7.562, 1.981, 4.427], [4.961, 2.834, 1.958], [11.547, 4.277, 6.282], [4.88, 13.797, 3.849], [8.917, 7.882, 12.099], [7.373, 13.179, 6.326], [6.206, 13.082, 12.393], [4.429, 1.475, 10.342], [9.879, 0.823, 12.322], [4.596, 9.796, 6.424], [13.851, 6.377, 8.284], [9.177, 11.489, 12.818], [11.183, 9.803, 10.177], [0.079, 10.224, 10.932], [12.009, 9.158, 13.555], [5.815, 5.172, 9.264], [2.365, 12.575, 6.49], [4.655, 3.98, 5.415], [7.342, 3.868, 9.548], [7.228, 9.499, 4.222], [1.193, 1.154, 0.642], [2.777, 14.215, 1.217], [5.179, 9.778, 11.513], [5.032, 1.214, 7.154], [13.768, 0.635, 6.546], [0.774, 10.967, 0.227], [6.709, 6.868, 6.617], [1.863, 13.276, 9.817], [6.479, 7.021, 8.656], [3.17, 1.793, 11.984], [0.298, 0.306, 10.068], [9.027, 2.759, 1.175]], "Se": [[8.091, 3.342, 7.514], [0.518, 6.638, 4.734], [9.866, 6.67, 1.38], [9.949, 10.142, 2.048], [1.076, 2.259, 9.413], [10.737, 13.368, 8.85], [12.673, 2.34, 3.267], [1.893, 9.951, 3.782], [12.099, 13.049, 0.582], [3.109, 6.017, 7.66]]}}, "run_times": ["melt and quench on a learned NEP in LAMMPS, and an anneal on PET-MAD-S 1.6, 6 runs (100 atoms): 882 to 929 s each on 4 vCPUs (AMD EPYC).", "r²SCAN+rVV10 relaxation in VASP, 6 runs (100 atoms): 410 to 2,604 s each on 16 vCPUs (AMD EPYC, Intel Xeon).", "r²SCAN response to a field in VASP, 4 runs (100 atoms): 1,932 to 2,267 s each on 16 vCPUs (AMD EPYC).", "r²SCAN+rVV10 force constants in VASP, 4 runs (100 atoms): 502 to 1,117 s each on 16 vCPUs (AMD EPYC, Intel Xeon).", "r²SCAN+rVV10 elastic constants in VASP, 5 runs (100 atoms): 746 to 1,485 s each on 16 vCPUs (AMD EPYC, Intel Xeon).", "HSE06 levels in VASP, 4 runs (100 atoms): 161 to 221 s each on 16 vCPUs (AMD EPYC, Intel Xeon).", "r²SCAN optical spectrum in VASP, 4 runs (100 atoms): 369 to 1,049 s each on 16 vCPUs (AMD EPYC, Intel Xeon).", "r²SCAN+rVV10 elastic constants in VASP, with no result: 922 s on 16 vCPUs (Intel Xeon)."]}